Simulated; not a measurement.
{"formula": "MgIn2Se2S2", "space_group": "R-3m", "property": "relaxed structure and formation energy", "method": {"name": "r²SCAN+rVV10", "program": "dft", "known_error": "On layered crystals in our tests, it missed measured formation enthalpies by 0.08 eV per atom and volumes by 1.9% on average. Its competing phases and elements may have used any of our builds. Put on one zero, their energies agreed within 0.13 meV per atom in nine of ten, but about one magnetic run in fifty ended in another state."}, "notes": ["A learned potential took the relaxation's first steps, and DFT finished it. No distortion of lower symmetry was looked for, except any that an order of spins or orbitals brings, so the crystal may be unstable against one.", "The hull is built from a list of measured and predicted phases of these elements, in the same method. Most of those were relaxed by a learned potential and then loosely by DFT, which in a few left the potential's cell as it was.", "The formation energy is relative to hcp Mg, fcc In, trigonal Se and orthorhombic S₈.", "Our list of phases has no other structure of this formula, so none was compared.", "The gap in r²SCAN+rVV10 is typically 20 to 30% too narrow, by our tests."], "structure": {"cell": {"a": 3.986, "c": 38.939}, "sites": [["Mg", "3a", 0, 0, 0], ["In", "6c", 0, 0, 0.2397], ["Se", "6c", 0, 0, 0.1259], ["S", "6c", 0, 0, 0.3009]], "relaxed_in": "r²SCAN+rVV10", "before_relaxation": {"source": "a calculated one, made by putting other elements into a structure from the Materials Project or the Crystallography Open Database and relaxing it with the learned potential PET-OMat", "space_group": "R-3m", "cell": {"a": 4.043, "c": 40.318}, "sites": [["Mg", "3a", 0, 0, 0], ["In", "6c", 0, 0, 0.2427], ["Se", "6c", 0, 0, 0.1222], ["S", "6c", 0, 0, 0.3023]]}}, "values": {"formation_energy_eV_per_atom": -0.987, "energy_above_hull_meV_per_atom": 9, "cohesive_energy_eV_per_atom": 3.65, "band_gap_eV": 1.61, "gap_is_direct": true, "least_direct_gap_eV": 1.61, "density_g_per_cm3": 4.43, "volume_Å3_per_atom": 25.51, "magnetic_order": "none", "dimensions_of_bonding": 2, "is_polar": false, "nearest_neighbours_Å": {"In–S": 2.38, "In–Se": 2.62, "Mg–S": 2.63}, "neighbours": {"Mg": "6 S at 2.63 Å [MgS₆ octahedron, angles 81 to 99°]", "In": "1 S at 2.38 Å and 3 Se at 2.62 Å [InSSe₃ tetrahedron, angles 99 to 119°]", "Se": "3 In at 2.62 Å", "S": "1 In at 2.38 Å and 3 Mg at 2.63 Å"}, "shortest_distances_of_other_pairs_Å": {"Mg–Mg": 3.99, "In–In": 3.99}, "lowest_mixture_of_other_formulas": [{"formula": "In2Se3", "space_group": "I4_1/amd", "share_of_atoms": 0.476, "formation_energy_eV_per_atom": -0.674, "structure_is_by_analogy": true}, {"formula": "MgIn2S4", "space_group": "Fd-3m", "share_of_atoms": 0.333, "formation_energy_eV_per_atom": -1.055, "structure_is_from": "the Materials Project"}, {"formula": "MgS", "space_group": "Fm-3m", "share_of_atoms": 0.191, "formation_energy_eV_per_atom": -1.699, "structure_is_from": "the Materials Project"}], "energy_above_that_mixture_meV_per_atom": 9}, "notes_on_the_results": {"notes": ["Through its 6 S, Mg shares edges with 6 Mg, and corners with 6 In. Through its 3 Se and 1 S, In shares corners with 3 Mg and 6 In (In–Se–In 99°).", "The strongest bonds, judged by their lengths, form layers, and the shortest contact between those is Se–Se at 3.92 Å.", "No moments survive from a start with parallel spins.", "The band gap is direct, at Γ. The valence bands are as high at a point near k = (0, 0.1, 0.4), to within 0.01 eV. Here k is in the reciprocal axes of the conventional cell."]}, "run_times": {"relaxation_and_ground_state": ["The learned potential PET-MAD, first guess at the structure, which DFT may not use (7 atoms): 12 s on 4 vCPUs (AMD EPYC).", "r²SCAN+rVV10 single point (7 atoms, 64 k-points, spin-polarised): 8 s on 4 vCPUs (AMD EPYC).", "r²SCAN+rVV10 relaxation (7 atoms, 64 k-points, 6 steps): 8 s on 4 vCPUs (AMD EPYC).", "r²SCAN+rVV10 relaxation (7 atoms, 256 k-points, 4 steps): 8 s on 16 vCPUs (AMD EPYC).", "r²SCAN+rVV10 single point with band energies, 3 runs (7 atoms, 64 k-points): from 6 s (bands at 11 k-points) to 15 s (bands at 48 k-points) on 4 vCPUs (AMD EPYC), summing to 31 s.", "Together these used 6.1 vCPU-minutes."]}}